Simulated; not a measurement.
{"film": "amorphous GeSe", "guest": "Cu", "method": "Plane-wave PAW DFT in our DFT code, at Γ, in fixed periodic cells with one added atom of the guest. Many starts were proposed by a learned potential, and r²SCAN found every structure here, with a cutoff of 330 eV, coarse grids and a held total spin. Energies are single points at those structures, with a free spin and the program's search for lower electronic states, in r²SCAN, r²SCAN+rVV10 and PBEsol at 570 eV, and in HSE06 and DD-PBE0 at 510 eV. (The cutoffs are smooth, and the program's warnings quote their upper ends, 10% higher.) Another method may prefer another site, spin or path than r²SCAN's. DD-PBE0 is PBE0 with 1/ε∞ of exact exchange, here 0.11. A full shell with a wide gap was tested for a magnetic state only in r²SCAN. There is no spin–orbit coupling, and no thermal or zero-point term. A cell's highest filled and lowest empty Kohn–Sham levels are given where they lie at the guest, shifted for its images, which can put them outside the gap.", "cells": "The film is modelled by 6 periodic cells, with no surface, which were chosen from 10 for a low energy and a wide gap. First a learned NEP potential quenched them from the melt at a median rate of about 0.5 K/ps under 0.3 GPa, and the learned PET-MAD-S 1.6 annealed those. r²SCAN, in an earlier build of our DFT code, then aged each by keeping whichever of over 100 local disturbances lowered it, and r²SCAN+rVV10 relaxed it to zero stress. This record uses 2 of them.", "check_against_measurements": "We found no measured energy of solution or charge level to check these against. In As₂Se₃, cells with Cu, Ag or Au are stablest at −1 at mid-gap, while tracers of all three drift as about +1 in the real glass. In HSE06, +1 lies under 0.1 eV higher (4% of the gap or less). The guest's Bader charge is nearly the same at both, so the glass holds the two further electrons. Ten ions' bonds in silica, two silicate glasses and As₂Se₃ were a mean of 3.7% from those in X-ray absorption, and mostly too long, which missed our mark of 3%. The measured ions have compensating charges nearby, which these lack, and six are in a glass of another composition.", "known_errors": "Cells scatter by a median 0.14 eV, and in 10 trials another seed's first search moved the stablest energy by a mean of 0.15 eV (each about 6% of a typical one), and at worst by 0.65 eV. In cells four times as large, 9 energies at charge +1 moved by a mean of 0.02 eV (about 1%), 16 at +2 by 0.10 eV (2%), and 10 at higher charges by 0.25 eV (5%), and at worst by 0.53 eV. About a tenth of charged sites have a potential that is centred away from the guest, and can be further off. VASP's r²SCAN, at the same structures, differed from 21 energies of solution by a mean of 0.04 eV (1.5%). A search twice as hard found a site over 0.1 eV lower for 16 of 81 charges, and ended that much higher for 3. Real films have rarer and deeper sites, and other defects, than a few small cells do, and their density may differ.", "film_alone": {"atoms_in_a_cell": {"Ge": 52, "Se": 52}, "density_g_per_cm3": 4.72, "r²SCAN_permittivity_at_Γ_as_a_median_of_three_cells": {"static": 15.19, "optical": 8.98}, "gap_at_Γ_eV": {"r²SCAN": 0.98, "r²SCAN+rVV10": 0.97, "PBEsol": 0.78, "HSE06": 1.33, "DD-PBE0": 1.3}}, "definitions": "An energy of solution is that of moving one atom from its own crystal (fcc Cu, relaxed in each semilocal method on a dense mesh), or from the vacuum, to the lowest site found in a cell. Any electrons go to or from the middle of that method's gap. A real contact sets another Fermi level, and each eV higher adds the charge × 1 eV, so a negative energy needn't mean that the metal dissolves. A charge is the whole cell's, and needn't be the guest's oxidation state. Its images are corrected by Kumagai and Oba's scheme. Charges from −1 to +2 were tried. A learned potential relaxed over 100 starts in a cell, in its voids and its bonds, and at each charge r²SCAN relaxed the lowest few and some others. The guest replaces no atom, so a slow reaction with the film could end lower. A charge has values only if r²SCAN leaves no loose electron, hole or spin in the film in at least half of the cells, though the film's own bonds may take up or give a pair of electrons. A level under 0 or over the gap lies in a band. Two of the film's atoms count as bonded up to 0.33 Å over their covalent radii's sum, unless both are Si, Ge, B or P and they share two or more N, O or C neighbours. A bond is listed as broken or made only if their distance also changes by over 0.5 Å, and a metal's contacts with metals, Si or Ge aren't listed.", "stablest_charge_at_mid-gap": {"r²SCAN": "−1", "r²SCAN+rVV10": "−1", "PBEsol": "+1", "HSE06": "+1", "DD-PBE0": "+1"}, "its_mean_energy_of_solution_eV": {"from_its_crystal": {"r²SCAN": -0.02, "r²SCAN+rVV10": -0.06, "PBEsol": -0.03}, "from_the_free_atom": {"r²SCAN": -3.92, "r²SCAN+rVV10": -4.19, "PBEsol": -4.11, "HSE06": -3.16, "DD-PBE0": -3.32}}, "references'_moments_μB": {"the_free_atom": 1.0}, "mean_charge_levels_over_the_valence_edge_eV": {"r²SCAN": {"+1/−1": 0.46}, "r²SCAN+rVV10": {"+1/−1": 0.45}, "PBEsol": {"+1/−1": 0.42}, "HSE06": {"+1/−1": 0.67}, "DD-PBE0": {"+1/−1": 0.66}}, "methods_agree_on": {"the_stablest_charge": false, "the_sign_from_its_crystal": true, "the_sign_from_the_free_atom": true}, "by_charge": {"−1": {"mean_from_its_crystal_eV": {"r²SCAN": -0.02, "r²SCAN+rVV10": -0.06, "PBEsol": 0.02}, "mean_from_the_free_atom_eV": {"r²SCAN": -3.92, "r²SCAN+rVV10": -4.19, "PBEsol": -4.05, "HSE06": -3.16, "DD-PBE0": -3.3}, "r²SCAN_lowest_sites": {"cell 1": {"from_its_crystal_eV": -0.17, "the_same_in_VASP_6.6.1_eV": -0.19, "charge_correction_in_that_eV": 0.09, "film's_bonds_changed": {"broken": {"Ge–Se": 3}, "made": {"Ge–Ge": 1, "Ge–Se": 1}}, "neighbours_Å": "Ge 2.32, Se 2.35, Se 2.40, Se 2.44", "guest's_Bader_charge_e": 0.32, "cell's_moment_μB": 0, "atoms_within_3.6_Å_of_the_guest_xyz": "Ge -1.79 -1.38 0.54; Se -0.25 0.67 -2.24; Se 1.50 -1.61 0.95; Se 0.07 1.77 1.67"}, "cell 2": {"from_its_crystal_eV": 0.13, "charge_correction_in_that_eV": 0.08, "film's_bonds_changed": {"broken": {"Ge–Se": 1}}, "neighbours_Å": "Ge 2.40, Se 2.40, Se 2.41, Se 2.54", "guest's_Bader_charge_e": 0.32, "cell's_moment_μB": 0, "atoms_within_3.6_Å_of_the_guest_xyz": "Ge -1.30 0.96 -1.77; Se 1.72 -1.45 0.84; Se -1.54 0.45 1.80; Se 1.35 2.15 -0.13; Ge -1.69 -2.91 -0.18; Ge 0.87 -3.28 -0.50; Ge -0.67 3.31 -1.11"}}}, "0": {"mean_from_its_crystal_eV": {"r²SCAN": 0.14, "r²SCAN+rVV10": 0.11, "PBEsol": 0.11}, "mean_from_the_free_atom_eV": {"r²SCAN": -3.75, "r²SCAN+rVV10": -4.02, "PBEsol": -3.96, "HSE06": -2.88, "DD-PBE0": -3.11}, "r²SCAN_lowest_sites": {"cell 1": {"from_its_crystal_eV": 0.04, "the_same_in_VASP_6.6.1_eV": 0.03, "film's_bonds_changed": {"broken": {"Ge–Se": 3}, "made": {"Ge–Ge": 1, "Ge–Se": 1}}, "neighbours_Å": "Se 2.35, Ge 2.35, Se 2.39, Se 2.44", "guest's_Bader_charge_e": 0.36, "cell's_moment_μB": 1.0, "guest's_Hirshfeld_moment_μB": 0.18, "atoms_within_3.6_Å_of_the_guest_xyz": "Se -0.34 0.65 -2.23; Ge -1.82 -1.40 0.50; Se 1.47 -1.62 0.96; Se 0.07 1.83 1.62"}, "cell 2": {"from_its_crystal_eV": 0.25, "film's_bonds_changed": {"broken": {"Ge–Se": 1}, "made": {"Ge–Se": 1}}, "neighbours_Å": "Ge 2.34, Se 2.46, Se 2.52, Se 2.53, Ge 2.56", "guest's_Bader_charge_e": 0.29, "cell's_moment_μB": 1.0, "atoms_within_3.6_Å_of_the_guest_xyz": "Ge 0.24 1.74 -1.56; Se 0.39 -1.38 1.99; Se -1.05 1.79 1.43; Se -1.91 -1.22 -1.12; Ge 1.70 -0.70 -1.77; Ge -2.90 -1.49 1.04; Ge 2.82 1.74 1.28"}}}, "+1": {"mean_from_its_crystal_eV": {"r²SCAN": 0.04, "r²SCAN+rVV10": 0.02, "PBEsol": -0.03}, "mean_from_the_free_atom_eV": {"r²SCAN": -3.86, "r²SCAN+rVV10": -4.12, "PBEsol": -4.11, "HSE06": -3.16, "DD-PBE0": -3.32}, "r²SCAN_lowest_sites": {"cell 1": {"from_its_crystal_eV": -0.01, "the_same_in_VASP_6.6.1_eV": -0.01, "charge_correction_in_that_eV": 0.08, "film's_bonds_changed": "none", "neighbours_Å": "Ge 2.34, Se 2.42, Se 2.43, Se 2.45", "guest's_Bader_charge_e": 0.36, "cell's_moment_μB": 0, "atoms_within_3.6_Å_of_the_guest_xyz": "Ge 0.42 -2.30 0.02; Se -2.39 0.40 0.03; Se 1.24 0.85 -1.91; Se 0.44 0.00 2.41"}, "cell 2": {"from_its_crystal_eV": 0.09, "charge_correction_in_that_eV": 0.07, "film's_bonds_changed": {"broken": {"Ge–Se": 1}, "made": {"Ge–Se": 1}}, "neighbours_Å": "Ge 2.34, Se 2.48, Se 2.50, Se 2.53, Ge 2.56", "guest's_Bader_charge_e": 0.3, "cell's_moment_μB": 0, "atoms_within_3.6_Å_of_the_guest_xyz": "Ge 0.27 1.72 -1.56; Se 0.39 -1.35 2.05; Se -1.01 1.80 1.42; Se -1.89 -1.25 -1.13; Ge 1.69 -0.69 -1.79; Ge -2.93 -1.43 1.01; Ge 2.85 1.73 1.25"}}}}, "charges_with_no_value": {"+2": "In r²SCAN a hole lies in the film, or in a new bond between its anions, in most or all of the cells."}, "doubts": ["Some of these results are doubtful; see the notes after them."], "notes_on_the_results": {"doubts": ["No lower charge than the stablest was tried.", "At charge 0 in cell 2, in PBEsol, an electron lies in the film, away from the guest.", "At charge 0 in cell 2, in r²SCAN, r²SCAN+rVV10, HSE06 and DD-PBE0, much of the spin lies in the film, away from the guest.", "At charge 0 in cell 2, the program questions the state or energy in r²SCAN, r²SCAN+rVV10 and PBEsol (unconfirmed_state)."]}, "run_times": ["relaxations with a learned potential, and not DFT, 16 runs (105 atoms): 4 to 27 s each on one shared H100.", "relaxations at each charge, in r²SCAN at the searches' cutoff, in our DFT code, 2 runs (105 atoms): 91 to 95 s each on one H200.", "single points in r²SCAN, then r²SCAN+rVV10, then PBEsol, with the search for lower states, in our DFT code, 8 runs (104 to 105 atoms): 242 to 1,391 s each on 8 vCPUs (AMD EPYC).", "single points in HSE06, then DD-PBE0, with the search for lower states, in our DFT code, 8 runs (104 to 105 atoms): 42 to 64 s each on one H200.", "relaxations of the film with the guest taken out, in r²SCAN at the searches' cutoff, in our DFT code, 2 runs (104 atoms): 449 to 555 s each on 4 vCPUs (AMD EPYC).", "single points in r²SCAN, with the search for lower states, in our DFT code, 2 runs (104 atoms): 161 to 285 s each on 8 vCPUs (AMD EPYC, Intel Xeon).", "relaxations at each charge, in r²SCAN at the searches' cutoff, in our DFT code (105 atoms): 354 s on 4 vCPUs (AMD EPYC).", "the free atom in r²SCAN, in our DFT code (1 atoms): 21 s on 8 vCPUs (AMD EPYC).", "the free atom in r²SCAN+rVV10, in our DFT code (1 atoms): 31 s on 8 vCPUs (AMD EPYC).", "the free atom in PBEsol, in our DFT code (1 atoms): 10 s on 8 vCPUs (AMD EPYC).", "the free atom in HSE06, in our DFT code (1 atoms): 35 s on 8 vCPUs (AMD EPYC).", "the free atom in DD-PBE0, in our DFT code (1 atoms): 98 s on 8 vCPUs (Intel Xeon).", "the guest's own crystal, relaxed in r²SCAN, in our DFT code (1 atoms): 8 s on 8 vCPUs (AMD EPYC).", "the guest's own crystal, relaxed in r²SCAN+rVV10, in our DFT code (1 atoms): 10 s on 8 vCPUs (AMD EPYC).", "the guest's own crystal, relaxed in PBEsol, in our DFT code (1 atoms): 7 s on 8 vCPUs (AMD EPYC)."]}